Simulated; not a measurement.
{"formula": "CrSiPO", "space_group": "P4/nmm", "property": "magnetic moments under pressure", "method": {"name": "r²SCAN, from cells of slightly less and more volume with the shape and atoms relaxed, at 0 K", "program": "dft", "known_error": "In our tests of r²SCAN on three strongly magnetic metals, the net moment's fall with pressure was within 12% of the measured one in two of them, but three times too small in YFe₂, and in 29 crystals whose d ln m/d ln V was 1 or more, another meta-GGA found no magnetic order in half, and typically differed by a factor of two in the rest."}, "notes": ["The remaining notes are on the crystal's structure and ground state.", "r²SCAN can give a metal moments that are too large, or that the real one lacks, and can choose the wrong order."], "caution": "The crystal's structure or ground state is in some doubt; see the notes after the results.", "structure": {"origin_choice": 2, "cell": {"a": 4.035, "c": 8.006}, "sites": [["Cr", "2c", 0.25, 0.25, 0.5314], ["Si", "2a", 0.75, 0.25, 0], ["P", "2c", 0.25, 0.25, 0.8554], ["O", "2b", 0.75, 0.25, 0.5]], "relaxed_in": "r²SCAN", "starting_structure": "a calculated one from the Open Quantum Materials Database"}, "values": {"log_moment_slope_with_log_volume": 0.35, "hydrostatic_bulk_modulus_GPa": 52.8}, "ground_state": {"method": "r²SCAN", "program": "dft", "energy_above_hull_meV_per_atom": 685, "magnetic_order": "antiferromagnetic"}, "notes_on_the_results": {"notes": ["With 2% less and more volume (steps of 0.02 in ln V), and the shape and atoms relaxed, in the same magnetic order, the pressure changes by +1.10 and −1.01 GPa, which is a bulk modulus of 52.8 GPa. Each 1% of volume changes a by 0.09% and c by 0.81%.", "The integral of the spin density's size, which is 0.94 μB per atom, changes by −0.70% when squeezed and by +0.68% when stretched, so d ln m/d ln V is 0.35.", "The remaining notes are on the crystal's structure and ground state.", "The crystal's relaxation moved far from the starting structure.", "Another structure of this formula, one from OQMD in space group Pmc2_1, lies 292 meV per atom below the crystal.", "In its magnetic order, a distortion strains the crystal by up to 0.4%, which is averaged out in the structure that is given."]}, "run_times": {"this_property": ["r²SCAN relaxation in a fixed cell, 8 runs (32 atoms, 180 k-points, spin-polarised): from 2.2 min to 4.9 min (both of those: 4 steps) on 16 vCPUs (Intel Xeon), summing to 25 min."]}}